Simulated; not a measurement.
{"formula": "Co2MnSe4", "space_group": "Fd-3m", "property": "orbital make-up of the electronic states", "method": {"name": "r²SCAN, with Löwdin's projections of the states", "program": "our DFT code", "known_error": "In our tests on 61 crystals, our DFT code and VASP agreed within 0.05 eV on a centre and 1 point on a share nine times in ten, but another choice of orbitals often changes a share by 10 to 60% of itself, and typically moves a centre by 0.1 eV, or by 0.3 for an early metal's d and 0.7 for a metal's p."}, "notes": ["Our DFT code projects the states on free atoms' orbitals, made orthogonal by Löwdin's method, and our own script averages over energy, so counts and shares are approximate.", "A shell's centre is the mean energy of the middle 80% of its filled states, over all its element's atoms, and its marks are the means around their 10% and 90% points. Its count includes its share of the bonds, so a formally empty shell has one too.", "Energies are from the valence-band top, and states are counted down to −12 eV, or −17 for Se 4p. A shell may have gaps between its marks, so its centre is a mean and needn't be a level. Weight in a distant band can pull a mark far out, and the centre too.", "The shares of the highest filled and the lowest empty state are means over any states that are degenerate with them. Those within 0.3 eV can differ, since a flatter band nearby can outweigh that state.", "The rest of the states lies in shells that aren't named, such as most elements' outer s, or in no orbital, as between the atoms. Most metals' empty p shells aren't projected on, so their neighbours' counts and shares take in part of that weight.", "These states are calculated without spin–orbit coupling, which would split Se 4p.", "The remaining notes are on the crystal's structure and ground state.", "r²SCAN can choose the wrong magnetic order, or give one to a crystal that really has none."], "caution": "The crystal's structure or ground state is in some doubt; see the notes after the results.", "values": {"filled_shells": {"Co 3d": {"electrons_per_atom": 7.7, "centre_eV": -1.4, "lower_mark_eV": -3.5, "upper_mark_eV": -0.5}, "Mn 3d": {"electrons_per_atom": 5.4, "centre_eV": -2.89, "lower_mark_eV": -4.3, "upper_mark_eV": -1.1}, "Se 4p": {"electrons_per_atom": 4.6, "centre_eV": -3.32, "lower_mark_eV": -5.5, "upper_mark_eV": -0.8}}, "shares_within_0.3_eV_of_the_valence_band_top_percent": {"Se 4p": 47, "Co 3d": 38, "Mn 3d": 11, "the rest": 4}, "shares_within_0.3_eV_of_the_conduction_band_bottom_percent": {"Co 3d": 54, "Se 4p": 25, "Mn 3d": 10, "the rest": 11}, "shares_of_the_highest_filled_state_percent": {"Se 4p": 53, "Co 3d": 27, "Mn 3d": 16, "the rest": 4}, "shares_of_the_lowest_empty_state_percent": {"Co 3d": 63, "Se 4p": 14, "Mn 3d": 7, "the rest": 16}}, "structure": {"origin_choice": 2, "cell": {"a": 10.179}, "sites": [["Co", "16c", 0, 0, 0], ["Mn", "8b", 0.375, 0.375, 0.375], ["Se", "32e", 0.2349, 0.2349, 0.2349]], "relaxed_in": "r²SCAN", "starting_structure": "a calculated one from the Alexandria database"}, "ground_state": {"method": "r²SCAN", "program": "our DFT code", "energy_above_hull_meV_per_atom": 28, "magnetic_order": "antiferromagnetic"}, "notes_on_the_results": {"notes": ["The remaining notes are on the crystal's structure and ground state.", "Without a U, the gap in r²SCAN of a compound with moments on an open d shell can be several times too narrow."]}, "run_times": {"this_property": ["Our DFT code, r²SCAN single point with density of states (14 atoms, 5×5×5 k-mesh, 10×10×10 k-mesh for the density of states, spin-polarised): 62 s on 16 vCPUs (AMD EPYC)."]}}